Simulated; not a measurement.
{"formula": "Cu2CdSiSe4", "space_group": "I-42m", "property": "spin–orbit splittings at the band edges", "method": {"name": "r²SCAN with spin–orbit coupling", "program": "dft", "known_error": "In our tests on 11 semiconductors with no atom heavier than tellurium, r²SCAN's split-off energies were typically 5% under the measured ones (in Carrier and Wei, arXiv:cond-mat/0403409), while its gaps are usually too narrow, and its spin splittings have had only one test against measurement (Sakano et al., arXiv:1205.3005)."}, "notes": ["The bands, and so the gap, were made self-consistent with spin–orbit coupling, with no atom moved.", "The remaining notes are on the crystal's structure and ground state.", "r²SCAN puts Cu's and Ag's filled d levels too high, so such a compound's gap is typically 0.6 to 1.1 eV too narrow, and can close."], "caution": "Some of these results are doubtful; see the notes after them.", "structure": {"cell": {"a": 5.735, "c": 10.891}, "sites": [["Cu", "4d", 0, 0.5, 0.25], ["Cd", "2a", 0, 0, 0], ["Si", "2b", 0, 0, 0.5], ["Se", "8i", 0.2229, 0.2229, 0.3687]], "relaxed_in": "r²SCAN", "starting_structure": "a calculated one from the Alexandria database"}, "values": {"r²SCAN_gap_without_the_coupling_eV": 0.75, "r²SCAN_gap_with_the_coupling_eV": 0.71, "valence_top_at": "Γ", "conduction_bottom_at": "Γ", "valence_split_off_energy_eV": 0.11, "valence_spin_splitting_meV": 0, "valence_spin_splitting_coefficient_α_eV_Å": "under 0.05", "conduction_spin_splitting_meV": 0, "conduction_spin_splitting_coefficient_α_eV_Å": 0.1}, "ground_state": {"method": "r²SCAN", "program": "dft", "energy_above_hull_meV_per_atom": 0, "magnetic_order": "none"}, "notes_on_the_results": {"notes": ["r²SCAN's gap with the coupling, 0.71 eV, is well under HSE06's with spin–orbit coupling, 1.48, which can make the spin splittings many times too large.", "Without the coupling, the valence edge at Γ has three levels within 44 meV. With it, the second pair of levels there lies 16 meV lower than the first, and the third 129 meV lower. That fits one threefold level which the crystal field has split, with a split-off energy of 114 meV, though the levels' orbitals weren't examined.", "Without the coupling, the conduction edge isn't a threefold level that lies clear of the other bands, so it gets no split-off energy.", "Spins at the valence edge: the band's two branches lie within 1 meV of each other. Near Γ they have no splitting that is linear in k, or one with a coefficient under 0.05 eV Å.", "Spins at the conduction edge: the band's two branches lie within 1 meV of each other. Near Γ they part by 2αk, with a linear coefficient α of 0.10 eV Å across [0 0 1] and next to nothing along it. The spins turn the opposite way to k as k goes round the point, in Dresselhaus's pattern. Their component along any one axis makes up at most 50% of their squared length, with each direction of k weighted by its splitting squared. By the same measure, Rashba's pattern makes up 0%."]}, "run_times": {"this_property": ["r²SCAN+SOC single point with band energies (8 atoms, 75 k-points, with a search for the band edges over many further k-points): 59 s on 16 vCPUs (AMD EPYC)."]}}